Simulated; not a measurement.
{"formula": "Cu3PS4", "space_group": "Pmn2_1", "property": "orbital make-up of the electronic states", "method": {"name": "r²SCAN, with Löwdin's projections of the states", "program": "our DFT code", "known_error": "In our tests on 61 crystals, our DFT code and VASP agreed within 0.05 eV on a centre and 1 point on a share nine times in ten, but another choice of orbitals often changes a share by 10 to 60% of itself, and typically moves a centre by 0.1 eV, or by 0.3 for an early metal's d and 0.7 for a metal's p."}, "notes": ["Our DFT code projects the states on free atoms' orbitals, made orthogonal by Löwdin's method, and our own script averages over energy, so counts and shares are approximate.", "A shell's centre is the mean energy of the middle 80% of its filled states, over all its element's atoms, and its marks are the means around their 10% and 90% points. Its count includes its share of the bonds, so a formally empty shell has one too.", "Energies are from the valence-band top, and states are counted down to −12 eV, or −17 for P 3p and S 3p. A shell may have gaps between its marks, so its centre is a mean and needn't be a level. Weight in a distant band can pull a mark far out, and the centre too.", "The shares of the highest filled and the lowest empty state are means over any states that are degenerate with them. Those within 0.3 eV can differ, since a flatter band nearby can outweigh that state.", "The remaining notes are on the crystal's structure and ground state.", "r²SCAN puts Cu's and Ag's filled d levels too high, so such a compound's gap is typically 0.6 to 1.1 eV too narrow, and can close."], "caution": "Some of these results are doubtful; see the notes after them.", "structure": {"cell": {"a": 7.219, "b": 6.291, "c": 6.039}, "sites": [["Cu", "2a", 0, 0.1514, 0], ["Cu", "4b", 0.247, 0.3248, 0.4923], ["P", "2a", 0, 0.8256, 0.5026], ["S", "2a", 0, 0.1355, 0.6231], ["S", "2a", 0, 0.8213, 0.1581], ["S", "4b", 0.2372, 0.668, 0.6182]], "relaxed_in": "r²SCAN", "starting_structure": "a measured one from the Crystallography Open Database"}, "values": {"filled_shells": {"Cu 3d": {"electrons_per_atom": 9.7, "centre_eV": -2.15, "lower_mark_eV": -4.2, "upper_mark_eV": -1.0}, "P 3p": {"electrons_per_atom": 2.8, "centre_eV": null, "lower_mark_eV": null, "upper_mark_eV": -2.9}, "S 3p": {"electrons_per_atom": 4.7, "centre_eV": -4.57, "lower_mark_eV": -7.4, "upper_mark_eV": -0.9}}, "shares_within_0.3_eV_of_the_valence_band_top_percent": {"Cu 3d": 50, "S 3p": 45, "P 3p": 1, "the rest": 4}, "shares_within_0.3_eV_of_the_conduction_band_bottom_percent": {"S 3p": 43, "Cu 3d": 9, "P 3p": 6, "the rest": 42}, "shares_of_the_highest_filled_state_percent": {"S 3p": 49, "Cu 3d": 47, "the rest": 3}, "shares_of_the_lowest_empty_state_percent": {"S 3p": 41, "Cu 3d": 10, "P 3p": 4, "the rest": 45}}, "ground_state": {"method": "r²SCAN", "program": "our DFT code", "energy_above_hull_meV_per_atom": 0, "magnetic_order": "none"}, "notes_on_the_results": {"notes": ["Part of P 3p lies far down, among the s bands, which pull its lower mark down to −14.7 eV, and can pull its centre too, which comes out at −8.52 eV, so neither is given as a value.", "The rest of the states lies in shells that aren't named, such as most elements' outer s, or in no orbital, as between the atoms. At the conduction-band bottom it is so large that the named shells are a poor description. Most metals' empty p shells aren't projected on, so their neighbours' counts and shares take in part of that weight."]}, "run_times": {"this_property": ["Our DFT code, r²SCAN single point with density of states (16 atoms, 4×4×4 k-mesh, 648-point k-mesh for the density of states): 46 s on 16 vCPUs (Intel Xeon)."]}}